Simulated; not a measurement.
{"step": "H in the O vacancy + H on a nearby anion → the vacancy + H₂, in a cell of charge +2", "site": "a vacancy of O", "place": "0.6 Å into the amorphous In₂O₃ from interface 1, amorphous In₂O₃ under amorphous HfO₂", "stack": "amorphous HfO₂ on amorphous In₂O₃", "series": ["the reactions of one O vacancy (at O237, a vacancy of O) in a stack of amorphous HfO₂ on amorphous In₂O₃, by the reagent", "the step H in the O vacancy + H on a nearby anion → the vacancy + H₂, in a cell of charge +2, at the O vacancy of amorphous In₂O₃ in a stack of amorphous HfO₂ on amorphous In₂O₃, by its depth at interface 1, amorphous In₂O₃ under amorphous HfO₂"], "model": "The clean cell has 250 atoms and is 11.0 × 11.0 Å in the plane. It repeats 14 Å of amorphous In₂O₃ and 12 Å of amorphous HfO₂, with no vacuum. The periodic stack has 14 Å of amorphous In₂O₃ and 12 Å of amorphous HfO₂, with two abrupt interfaces and no hydrogen. Both glasses were melted and quenched together, with walls to keep their cations from mixing, on the learned potential NEP89, and then annealed on the learned potential PET-MAD, while a restraint kept the layers from polarising along the normal. This one was chosen from 8 that r²SCAN relaxed, by their energies, gaps, built-in fields and odd coordinations. r²SCAN aged it by keeping whichever of 420 local disturbances lowered it without ordering the glass further, and relaxed its atoms and its period at a fixed area. It is one model of many possible local structures.", "method": "Plane-wave PAW DFT in our DFT code, with waves that fade out about a cutoff of 510 eV and end at 561, the one k-point (¼, ¼, ¼) and 0.01 eV of Gaussian smearing. A model of springs sketched routes for this step, with its possible partners and the sides from which they meet. A learned potential followed those, and proposed 4 routes. The meta-GGA r²SCAN took a single point at each one's top, and relaxed the ends of each, with all atoms free in a fixed lattice. It ran a climbing-image nudged elastic band of five inner images on 3 of them, and the one with about the lowest top is given, with a preference for the named bonds and for low ends. The screened hybrid HSE06 then relaxed that route's ends and band again. The values in the double range-separated hybrid HISS are single points on HSE06's structures. A charge's periodic images are removed by this study's own solution of Komsa and Pasquarello's model for layered dielectrics. A band edge is the bulk's in the same functional, lined up by the potential in its layer. Every functional's start, top and end were solved with a search for lower electronic states. This is one step at one site of one model, and another mechanism can be lower. The energies have no vibrations, tunnelling or temperature.", "known_errors": "Against 10 measured activation energies of H₂'s reaction with dangling bonds and of the H's loss, with zero-point terms, HSE06 was 0.35 eV off on average (16% of their size). That missed our marks, but beat predicting no change between like cases. The others' mean misses were: HISS 0.36 eV (17%), r²SCAN 0.39 eV (18%). At the Si and Ge of a channel, its barriers counted from H₂ in the gas were on average 0.33 eV too low (21%), and its energies to free an H atom 0.48 eV too high (18%). Some of the measured barriers count from H₂ dissolved in the oxide, which could move that first error by 0.1 eV (6%) either way. Those are all in Si, SiGe, SiC or SiO₂, and no other material's, passivant's or step's energy was checked. In 162 cases drawn at random, a wider search from another seed found a top over 0.1 eV lower in r²SCAN for 11, by up to 1.05 eV (65% of its barrier). In 124 cases, VASP's r²SCAN barrier on the same structures differed by 0.01 eV on average (0.9%).", "notes": ["In r²SCAN another route's start, with the reactants placed otherwise, lies 0.37 eV under this one's, so the barrier from there is that much higher.", "The two paths differ in whether O129–Hf147 changes, so some of the functionals' spread may come from that."], "conventions": "The reaction energy is the end's less the start's. Each is this route's own local minimum, with the reactants or the products side by side, and their lowest form can lie well under it. Atoms keep their numbers in the clean stack, but for added ones and the site's own H, which follow those, and z runs across the layers. Each near atom is given in one periodic image, so a bond may cross the cell's edge. An IAO charge is an atom's charge in our DFT code's intrinsic atomic orbitals. This thin cell's gap is wider than the bulk's, so it can hold a carrier on atoms that it would leave in a thick layer.", "bonds_in_HSE06": {"broken": ["In31–H251", "O129–Hf147", "O185–H252"], "formed": ["In31–O218", "H251–H252"]}, "barrier_eV": {"HSE06": 0.78, "HISS": 0.87, "r²SCAN": 0.68}, "reverse_barrier_eV": {"HSE06": 0.21, "HISS": 0.31, "r²SCAN": 0.2}, "reaction_energy_eV": {"HSE06": 0.57, "HISS": 0.55, "r²SCAN": 0.48}, "agreement_of_the_functionals": {"spread_of_the_barrier": "0.19 eV, or 24% of HSE06's barrier", "all_give_the_reaction_energy_one_sign": true}, "paths": {"HSE06": {"distance_along_it_angstrom": [0.0, 0.38, 0.86, 1.29, 1.86, 2.21, 2.92], "uncorrected_energy_eV": [0.0, 0.03, 0.29, 0.79, 0.65, 0.62, 0.6], "lengths_angstrom": {"In3–H251": [2.51, 2.61, 2.72, 2.67, 2.67, 2.76, 2.85], "In31–O218": [3.35, 3.22, 2.93, 2.74, 2.39, 2.33, 2.28], "In31–H251": [1.8, 1.81, 1.88, 2.12, 2.43, 2.48, 2.55], "O129–Hf147": [2.18, 2.19, 2.24, 2.27, 2.34, 2.42, 2.84], "Hf139–H251": [3.57, 3.47, 3.41, 3.46, 3.34, 3.27, 3.44], "O185–H252": [0.96, 0.97, 1.02, 1.44, 1.87, 2.09, 2.29], "H251–H252": [1.78, 1.63, 1.29, 0.87, 0.77, 0.76, 0.76]}}, "r²SCAN": {"distance_along_it_angstrom": [0.0, 0.4, 0.87, 1.28, 1.71, 2.14, 2.58], "uncorrected_energy_eV": [0.0, 0.04, 0.3, 0.69, 0.6, 0.53, 0.51], "lengths_angstrom": {"In3–H251": [2.45, 2.55, 2.66, 2.62, 2.63, 2.71, 2.81], "In31–O218": [3.33, 3.18, 2.89, 2.69, 2.45, 2.35, 2.33], "In31–H251": [1.81, 1.82, 1.9, 2.13, 2.38, 2.49, 2.55], "Hf139–H251": [3.56, 3.47, 3.42, 3.46, 3.38, 3.35, 3.43], "O185–H252": [0.97, 0.98, 1.04, 1.44, 1.79, 2.05, 2.3], "H251–H252": [1.79, 1.59, 1.26, 0.87, 0.78, 0.76, 0.76]}}}, "hydrogen's_vibrations_in_r²SCAN": {"moving_atoms_with_all_others_held": ["H251", "H252"], "harmonic_modes_per_cm": {"start": [504, 658, 799, 834, 1467, 3544], "top": ["396i", 386, 731, 1166, 1392, 2420], "end": [194, 271, 421, 477, 839, 4162]}, "zero_point_energy_to_add_eV": {"barrier": {"H": -0.106, "D": -0.075}, "reverse_barrier": {"H": -0.017, "D": -0.012}, "reaction_energy": {"H": -0.089, "D": -0.063}}}, "rates": {"about": "Estimates as (kT/h) exp(−barrier/kT), with any zero-point term above, and with no entropy or tunnelling. They are for atoms that already lie as at that end, so the supply of a reactant isn't in them. A barrier under 0.15 eV has none, nor has a path with no top between its ends, or an end that is held or that lies over a dip. The isotope ratio is from the harmonic partition functions of the modes above. An error of 0.1 eV is a factor of 18 at 125 °C, and of 6 at 400 °C.", "forward at 125 °C": {"log10_per_second": {"HSE06": 4.4, "HISS": 3.2, "r²SCAN": 5.7}, "spread_in_decades": 2.5, "rate_over_that_with_D_for_every_moving_H": 2.7}, "forward at 400 °C": {"log10_per_second": {"HSE06": 8.1, "HISS": 7.4, "r²SCAN": 8.8}, "spread_in_decades": 1.4, "rate_over_that_with_D_for_every_moving_H": 2.0}, "reverse at 125 °C": {"log10_per_second": {"HSE06": 10.5, "HISS": 9.2, "r²SCAN": 10.6}, "spread_in_decades": 1.4, "rate_over_that_with_D_for_every_moving_H": 2.0}, "reverse at 400 °C": {"log10_per_second": {"HSE06": 11.7, "HISS": 11.0, "r²SCAN": 11.8}, "spread_in_decades": 0.8, "rate_over_that_with_D_for_every_moving_H": 1.9}}, "electrons_in_HSE06": {"gap of amorphous In₂O₃, eV": 2.04, "start": {"iao_charges": {"H251": -0.22, "H252": 0.38, "In31": 0.98, "Hf139": 1.62, "In3": 1.18, "O185": -0.71}}, "top": {"iao_charges": {"H251": -0.13, "H252": 0.17, "In31": 1.15, "Hf139": 1.63, "In3": 1.22, "O185": -0.79}}, "end": {"iao_charges": {"H251": 0.05, "H252": 0.02, "In31": 1.16, "Hf139": 1.63, "In3": 1.22, "O185": -0.81}}}, "ends_in_HSE06": {"start": [{"atom": "H251", "bonds_angstrom": {"In31": 1.799}}, {"atom": "H252", "bonds_angstrom": {"O185": 0.964}}, {"atom": "In31", "bonds_angstrom": {"H251": 1.799, "O224": 2.104, "O191": 2.122, "O190": 2.131, "O56": 2.143}}, {"atom": "Hf139", "bonds_angstrom": {"O197": 1.925, "O107": 2.043, "O224": 2.138, "O113": 2.181, "O243": 2.199, "O250": 2.371}}, {"atom": "In3", "bonds_angstrom": {"O220": 1.949, "O217": 2.001, "O120": 2.124, "O226": 2.187}, "bond_angles_degrees": [85.2, 87.2, 101.6, 104.9, 111.8, 148.9]}, {"atom": "O185", "bonds_angstrom": {"H252": 0.964, "In13": 2.147, "Hf147": 2.188, "In47": 2.253}, "bond_angles_degrees": [97.8, 106.6, 108.8, 112.9, 113.8, 117.0]}], "end": [{"atom": "H251", "bonds_angstrom": {"H252": 0.756}}, {"atom": "H252", "bonds_angstrom": {"H251": 0.756}}, {"atom": "In31", "bonds_angstrom": {"O56": 2.038, "O224": 2.072, "O191": 2.103, "O190": 2.122, "O218": 2.282}}, {"atom": "Hf139", "bonds_angstrom": {"O197": 1.916, "O107": 2.049, "O224": 2.105, "O113": 2.194, "O243": 2.214, "O250": 2.388}}, {"atom": "In3", "bonds_angstrom": {"O220": 1.953, "O217": 2.004, "O120": 2.102, "O226": 2.181}, "bond_angles_degrees": [85.3, 87.3, 104.4, 107.7, 115.4, 142.1]}, {"atom": "O185", "bonds_angstrom": {"In13": 2.06, "Hf147": 2.062, "In47": 2.162}, "bond_angles_degrees": [98.4, 103.3, 116.2]}]}, "near_atoms_in_HSE06_angstrom": {"start": {"H252": [-0.58, -0.52, 0.03], "H251": [0.9, 0.42, -0.28], "O185": [-1.5, -0.31, 0.18], "In31": [0.86, 1.11, 1.38], "O190": [-0.21, -0.42, 2.4], "In13": [-1.93, 1.78, -0.02], "In3": [0.64, -0.81, -2.45], "O120": [-1.03, -1.99, -1.86], "Hf147": [-2.07, -1.27, 2.07], "O217": [-0.25, 0.91, -2.96], "O56": [-0.92, 2.25, 1.78], "O220": [2.19, -1.74, -1.73], "In47": [-2.88, -1.05, -1.45], "O203": [-0.73, -2.83, 1.52], "O224": [2.53, 0.41, 2.45], "O191": [2.18, 2.77, 1.33], "O84": [-3.44, 0.97, -1.12], "O102": [-3.03, -2.58, 0.1], "Hf139": [3.34, -1.38, 1.61], "O174": [-3.78, -0.16, 1.58], "O173": [2.1, 2.96, -1.97], "O113": [2.45, -3.25, 0.93], "O243": [1.88, -2.11, 3.09], "O107": [4.21, -0.44, 0.01], "Hf149": [0.75, -0.81, 4.13], "O129": [-2.36, 0.11, 3.73], "O218": [0.07, 1.09, 4.63], "O226": [0.2, -1.43, -4.51], "In46": [-0.99, -3.27, -3.49], "In34": [-1.25, 0.12, -4.78], "O197": [4.74, -0.9, 2.84], "O250": [5.03, -3.02, 1.35], "Hf141": [-5.23, -2.49, 3.32]}, "top, those over 0.1 Å from the start": {"H252": [0.0, 0.0, 0.0], "H251": [0.82, 0.29, -0.09], "O185": [-1.41, -0.26, 0.12], "In31": [0.78, 1.23, 1.8], "Hf147": [-2.03, -1.23, 1.9], "O56": [-1.01, 2.26, 1.85], "O174": [-3.79, -0.07, 1.5], "O218": [0.16, 1.12, 4.46]}, "end, those over 0.1 Å from the start": {"H252": [0.77, 0.31, -0.15], "H251": [1.39, 0.72, -0.29], "O185": [-1.43, -0.3, 0.05], "In31": [0.75, 1.34, 2.1], "In3": [0.57, -0.94, -2.46], "O120": [-1.08, -2.12, -1.94], "Hf147": [-1.99, -1.34, 1.74], "O56": [-1.06, 2.25, 1.84], "O203": [-0.67, -2.93, 1.41], "O191": [2.11, 2.79, 1.41], "O174": [-3.73, -0.18, 1.69], "Hf149": [0.69, -0.9, 4.18], "O129": [-2.26, 0.44, 3.94], "O218": [0.29, 1.17, 4.33], "In46": [-1.04, -3.33, -3.59]}}, "other_routes_in_r²SCAN": ["Its top lies 0.08 eV over the given one's.", "Its top lies 0.16 eV over the given one's."], "run_times": ["r²SCAN relaxation in our DFT code (250 atoms): 114 s on 16 vCPUs (AMD EPYC).", "r²SCAN single point with a search for lower states in our DFT code, 4 runs (250 to 251 atoms): 163 to 380 s each on 32 vCPUs (AMD EPYC, Intel Xeon).", "sketches of the reaction's routes from a model of springs: 5 s on 2 vCPUs (AMD EPYC).", "searches for saddles and their ends with a learned potential, and not DFT (251 atoms): 33 s on one shared H100.", "r²SCAN single point in our DFT code, 4 runs (251 atoms): 72 to 146 s each on 16 vCPUs (AMD EPYC, Intel Xeon).", "r²SCAN relaxation of a reaction's end in our DFT code, 8 runs (251 atoms): 189 to 275 s each on 16 vCPUs (AMD EPYC, Intel Xeon).", "r²SCAN elastic band in our DFT code, 3 runs (251 atoms): 627 to 1,641 s each on 32 vCPUs (AMD EPYC, Intel Xeon).", "HSE06 relaxation in our DFT code (250 atoms): 29 s on one H200.", "HSE06 single point with a search for lower states in our DFT code, 4 runs (250 to 251 atoms): 55 to 68 s each on one H200.", "HSE06 relaxation of a reaction's end in our DFT code, 2 runs (251 atoms): 21 to 31 s each on one H200.", "HSE06 elastic band in our DFT code (251 atoms): 143 s on one H200.", "HISS single point with a search for lower states in our DFT code, 4 runs (250 to 251 atoms): 74 to 90 s each on one H200.", "r²SCAN displacements of hydrogen in our DFT code, 3 runs (251 atoms): 436 to 524 s each on 16 vCPUs (AMD EPYC)."]}